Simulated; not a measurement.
{"material": "Ruddlesden–Popper Sr₂HfO₄, as a (001) film at +2% biaxial strain", "wanted": "its permittivity, soft modes and gap, as a capacitor's dielectric", "series": ["Ruddlesden–Popper Sr₂MO₄, as a (001) film at +2% biaxial strain: M changes", "Ruddlesden–Popper Sr₂HfO₄, as a (001) film under biaxial strain: the strain changes", "Ruddlesden–Popper A₂HfO₄, as a (001) film at +2% biaxial strain: A changes", "Ruddlesden–Popper Srₙ₊₁HfₙO₃ₙ₊₁, as a (001) film at +2% biaxial strain: n changes"], "method": "Plane-wave PAW DFT in VASP 6.6.1 (a patched build, r10), at 0 K and without spin, in a neutral periodic cell, Sr₈Hf₄O₁₆. It has a cutoff of 600 eV, mostly the GW potentials, a correction for Pulay stress, and 8 k-points, moved a quarter of a step off Γ. The learned potential PET-MAD searched for distortions from 33 shaken starts, and PBEsol relaxed its lowest minimum. Each functional relaxed the atoms and the lattice itself, and went on downhill wherever a vibration at Γ was unstable, alone or with a strain, whose stiffness was taken from the learned potential. So only distortions with this cell's period were tried. The film is a bulk cell with no surfaces, which can stretch and shear out of its plane. Its strain is counted from the stress-free cell's lattice in the same functional, made tetragonal at its own volume, and is positive in tension. Force constants are by central differences: along all 81 directions in PBEsol, and along the soft and polar ones (12 in r²SCAN+rVV10 and 12 in the LDA) in the others, with PBEsol's between the rest. Optical permittivities and Born charges are by perturbation theory, which VASP doesn't have for meta-GGAs. So each permittivity that is labelled r²SCAN+rVV10 has that functional's structure and forces, but PBEsol's optical part and Born charges on that structure. For fields of 1 MV/cm, the atoms are relaxed at fixed strain under the field's forces on their zero-field Born charges, with the symmetry that the field leaves. Gaps are on a finer mesh through Γ. A hybrid's is for the r²SCAN+rVV10 structure, as PBEsol's gap there plus the hybrid's change from it on a coarse mesh. The dielectric-dependent hybrid is PBE0 with its share of exact exchange set to 1 over PBEsol's mean optical permittivity there.", "definitions": "Permittivities are relative and at fixed strain, for one domain with classical ions at 0 K, and have no part from moving walls, hopping defects or carriers. a, b and c are the conventional axes of the ideal Ruddlesden–Popper structure, as this cell deforms them. Where it shears them, values along a, b and c are along the three perpendicular directions that lie nearest to them. A mean is a third of the trace. A numerical range is for every force constant being 0.1 eV/Å² stiffer or softer, and a permittivity is given as over a value where a direction that carries a dipole is too flat to resolve. The permittivity between two fields is the change in electric displacement over the change in field, each applied to the relaxed cell. An axis's soft mode is the lowest transverse vibration that gives at least a tenth of the ions' permittivity along it, or else the one that gives most. Where several give about a tenth, a slight change in the forces can change which that is. Even with no strain, a film's plane can split equal vibrations, and so their share. A negative frequency is an imaginary one. A polar distortion is one that allows a polarisation which the ions on their ideal sites wouldn't, and may be only a dopant's off-centring. Shifts are from the nearest ideal sites, less the anions' mean shift. Their polarisation has no part from the electrons, and includes that of the atoms that move around a dopant or vacancy, which isn't ferroelectricity. Space groups hold within 0.012 Å, and coordinations are Hoppe's effective ones. A cell's framework is the bonds of the cations on Hf's sites, up to 1.3 times each one's mean length. The cell counts as its phase while it keeps most of the ideal framework's bonds, gains few others, and keeps roughly its shape, so it may be tilted, distorted, or rebuilt around a dopant.", "known_errors": ["Against measurements, where the first method is judged by marks that were set beforehand. In these checks alone, a cell with any polar distortion counts as having a 1/ε of 0, since none of the measured crystals is ferroelectric.", "1/ε of zirconates, hafnates, scandates and like perovskites at room temperature, in r²SCAN+rVV10, PBEsol and the LDA: 22 values are off by a mean 10%, 13% and 11%, or with signs −2.5%, −8% and −2.3% (mark 20%). That passes.", "1/ε between undoped oxides or their axes, in r²SCAN+rVV10, PBEsol and the LDA: 20 changes are off by 23%, 24% and 26% of their mean size (mark 50%); the sign is right in 20, 20 and 20 of 20 (mark 80%). That passes. Scored again afterwards, with each polar cell's own permittivity: 20 changes are off by 24%, 26% and 26% of their mean size; the sign is right in 20, 19 and 20 of 20.", "Anatase's soft mode under strain, with no measurement on strained rutile, in r²SCAN+rVV10, PBEsol and the LDA: 3 changes are off by 113%, 121% and 62% of their mean size (mark 50%); the sign is right in 3, 3 and 3 of 3 (mark 100%). That misses.", "The permittivity in a field has no check against measurements for such oxides.", "Undoped oxides' soft modes at room temperature, in r²SCAN+rVV10, PBEsol and the LDA: 11 values are off by a mean 17%, 27% and 15%, or with signs −14%, −27% and −9% (mark 15%). That misses.", "Lattice constants from rutile to RuO₂, IrO₂ and SnO₂, in r²SCAN+rVV10, PBEsol and the LDA: 6 changes are off by 10%, 17% and 16% of their mean size (mark 20%); the sign is right in 6, 6 and 6 of 6 (mark 100%). That passes.", "Undoped oxides' lattice constants at room temperature, in r²SCAN+rVV10, PBEsol and the LDA: 12 values are off by a mean 0.2%, 0.3% and 1.2%, or with signs −0.2%, −0.3% and −1.2% (mark 0.5%). That passes.", "Undoped oxides' optical permittivity, which for the first method is PBEsol's on its structure, in r²SCAN+rVV10, PBEsol and the LDA: 7 values are off by a mean 15%, 16% and 15%, or with signs 15%, 16% and 15% (mark 10%). That misses.", "Undoped oxides' gaps, mostly optical ones, in HSE06, the dielectric-dependent hybrid, r²SCAN+rVV10, PBEsol and the LDA: 18 values are off by a mean 8%, 6%, 29%, 42% and 40%, or with signs −2.6%, 3.0%, −29%, −42% and −40% (mark 10%); 11 changes are off by 38%, 20%, 38%, 48% and 43% of their mean size (mark 50%); the sign is right in 10, 11, 10, 9 and 10 of 11 (mark 80%). That passes.", "A ferroelectric cell's permittivity is that of one frozen domain. So a dopant or strain that makes it more polar can lower it here, and yet raise it at room temperature, by bringing the Curie point nearer. No such permittivity has a check against measurements.", "A finer k-mesh moved a soft mode's force constant by up to 0.1 eV/Å² in rutile, anatase and SrTiO₃, which is about 3% of a permittivity of 100, and 30% of one of 1,000. Equivalent axes can differ by as much. Four cases were repeated whole on finer meshes, which moved their gaps by under 1%.", "In the first 63 repeats in Quantum ESPRESSO, with other potentials, PBEsol's 1/ε differed by a median 3%. Soft crystals differed more: KTaO₃'s permittivity was about 330 here and 2,500 there, and BaO's 109 and 75.", "The learned potential slightly favours polar forms. Of the first 135 cells that were searched again from another seed, two ended lower, by 1 and 4 meV per formula unit. "], "static_permittivity_normal_to_the_film": {"r²SCAN+rVV10": 12.8, "PBEsol": 13.4, "LDA": 12.9}, "static_permittivity_along_a_b_c": {"r²SCAN+rVV10": [24.7, 24.7, 12.8], "PBEsol": [27.0, 27.0, 13.4], "LDA": [24.8, 24.8, 12.9]}, "mean_static_permittivity": {"r²SCAN+rVV10": 20.7, "PBEsol": 22.5, "LDA": 20.8}, "optical_permittivity_along_a_b_c": {"PBEsol on the r²SCAN+rVV10 structure": [4.07, 4.07, 4.05], "PBEsol": [4.08, 4.08, 4.03], "LDA": [4.1, 4.1, 4.05]}, "normal to the film": {"static_permittivity's_numerical_range": {"r²SCAN+rVV10": [12.7, 12.9], "PBEsol": [13.3, 13.6], "LDA": [12.7, 13.0]}, "permittivity_between_fields_of_±1_MV_per_cm": {"r²SCAN+rVV10": 12.9, "PBEsol": 13.4, "LDA": 12.8}, "polarisation_gained_in_each_field_uC_per_cm2": {"r²SCAN+rVV10": [1.05, 1.05], "PBEsol": [1.1, 1.1], "LDA": [1.05, 1.05]}, "energy_stored_in_each_field_J_per_cm3": {"r²SCAN+rVV10": [0.53, 0.53], "PBEsol": [0.55, 0.55], "LDA": [0.52, 0.52]}}, "soft_mode_along_a_b_c_per_cm": {"r²SCAN+rVV10": [169, 169, 161], "PBEsol": [162, 162, 152], "LDA": [168, 168, 159]}, "its_share_of_the_ions'_permittivity": {"r²SCAN+rVV10": [0.32, 0.32, 0.24], "PBEsol": [0.38, 0.38, 0.27], "LDA": [0.33, 0.33, 0.25]}, "the_cell's_lowest_and_highest_optical_vibration_per_cm": {"PBEsol": [57, 752]}, "gap_eV": {"r²SCAN+rVV10": 4.16, "PBEsol": 3.53, "LDA": 3.46, "HSE06": 5.23, "dielectric-dependent hybrid": 5.94}, "dielectric-dependent_hybrid's_share_of_exact_exchange": 0.246, "space_group": {"r²SCAN+rVV10": "P4_2/ncm", "PBEsol": "P4_2/ncm", "LDA": "P4_2/ncm"}, "a_b_c_A": {"r²SCAN+rVV10": [4.185, 4.185, 12.349], "PBEsol": [4.193, 4.193, 12.258], "LDA": [4.159, 4.159, 12.121]}, "angles_deg": {"r²SCAN+rVV10": [90.0, 90.0, 90.0], "PBEsol": [90.0, 90.0, 90.0], "LDA": [90.0, 90.0, 90.0]}, "volume_per_formula_unit_A3": {"r²SCAN+rVV10": 108.14, "PBEsol": 107.76, "LDA": 104.82}, "mean_polar_shift_of_Hf_along_a_b_c_A": {"r²SCAN+rVV10": [0.0, 0.0, 0.0], "PBEsol": [0.0, 0.0, 0.0], "LDA": [0.0, 0.0, 0.0]}, "mean_angle_at_the_anions_that_join_octahedra_deg": {"r²SCAN+rVV10": 170.7, "PBEsol": 170.2, "LDA": 170.0}, "as_a_film": {"normal_along_a_b_c": [0.0, 0.0, 1.0], "mean_stress_in_the_plane_GPa": {"r²SCAN+rVV10": 4.6, "PBEsol": 4.4, "LDA": 4.8}, "energy_over_the_stress-free_cell_meV_per_formula_unit": {"r²SCAN+rVV10": 62.2, "PBEsol": 59.7, "LDA": 63.1}}, "what_explains_them_in_r²SCAN+rVV10": {"by_element": {"Sr": {"mean_bond_A": 2.618, "shortest_bond_A": 2.394, "coordination": 6.4, "largest_shift_A": 0.16, "mean_PBEsol_born_charge_along_a_b_c_e": [2.35, 2.35, 2.62]}, "Hf": {"mean_bond_A": 2.093, "shortest_bond_A": 2.071, "coordination": 6.0, "largest_shift_A": 0.0, "mean_PBEsol_born_charge_along_a_b_c_e": [5.58, 5.58, 4.94]}, "O": {"largest_shift_A": 0.43, "mean_PBEsol_born_charge_along_a_b_c_e": [-2.57, -2.57, -2.54]}}, "framework's_bonds": {"ideal": 24, "lost": 0, "new": 0}, "valence_edge": {"over_the_mean_potential_at_the_oxygen_cores_eV": 121.47, "elements'_shares": {"O": 0.93, "Sr": 0.05}}, "conduction_edge": {"over_the_mean_potential_at_the_oxygen_cores_eV": 125.63, "elements'_shares": {"Hf": 0.8, "Sr": 0.17}}}, "changes": {"from": "Ruddlesden–Popper Sr₂HfO₄, as a (001) film at 0% biaxial strain", "1000 over the static permittivity normal to the film": {"r²SCAN+rVV10": 6.9, "PBEsol": 6.5, "LDA": 7.0, "methods_agree_on_the_sign": "yes"}, "1000 over the mean static permittivity": {"r²SCAN+rVV10": -2.9, "PBEsol": -3.9, "LDA": -3.1, "methods_agree_on_the_sign": "yes"}, "the permittivity between fields of ±1 MV/cm normal to the film": {"r²SCAN+rVV10": -1.3, "PBEsol": -1.3, "LDA": -1.3, "methods_agree_on_the_sign": "yes"}, "the gap, in eV": {"r²SCAN+rVV10": -0.2, "PBEsol": -0.19, "LDA": -0.19, "HSE06": -0.2, "dielectric-dependent hybrid": -0.18, "methods_agree_on_the_sign": "yes"}}, "a_further_search": "A search three times as long as the first, from another seed, ended no more than 0.5 meV per formula unit lower in PBEsol.", "r²SCAN+rVV10_structure": {"cell_A": [[4.185, 4.185, 0.0], [4.185, -4.185, 0.0], [0.0, 0.0, -12.349]], "fractional_positions": {"Sr": "0.9822 0.5178 0.1471; 0.0178 0.4822 0.8529; 0.5178 0.9822 0.1471; 0.4822 0.0178 0.8529; 0.9822 0.9822 0.6471; 0.0178 0.0178 0.3529; 0.5178 0.5178 0.6471; 0.4822 0.4822 0.3529", "Hf": "0.0000 0.5000 0.5000; 0.5000 0.0000 0.5000; 0.0000 0.0000 0.0000; 0.5000 0.5000 0.0000", "O": "0.9508 0.5492 0.6644; 0.0492 0.4508 0.3356; 0.2500 0.2500 0.5277; 0.9508 0.9508 0.1644; 0.0492 0.0492 0.8356; 0.5492 0.9508 0.6644; 0.4508 0.0492 0.3356; 0.2500 0.2500 0.0277; 0.2500 0.7500 0.5000; 0.2500 0.7500 0.0000; 0.7500 0.2500 0.5000; 0.7500 0.7500 0.4723; 0.5492 0.5492 0.1644; 0.4508 0.4508 0.8356; 0.7500 0.7500 0.9723; 0.7500 0.2500 0.0000"}}, "run_times": ["a search with the learned potential PET-MAD, 3 runs (28 atoms): 117 to 183 s each on 16 vCPUs (AMD EPYC, Intel Xeon).", "PBEsol relaxation in VASP, 8 runs (28 atoms): 143 to 703 s each on 16 vCPUs (AMD EPYC, Intel Xeon).", "PBEsol forces on displaced atoms in VASP, 4 runs (28 atoms): 718 to 973 s each on 16 vCPUs (AMD EPYC).", "r²SCAN+rVV10 relaxation in VASP, 2 runs (28 atoms): 1,025 to 1,061 s each on 16 vCPUs (AMD EPYC).", "PBEsol permittivity and Born charges by perturbation theory in VASP, 3 runs (28 atoms): 940 to 1,161 s each on 16 vCPUs (AMD EPYC).", "r²SCAN+rVV10 forces on displaced atoms in VASP, 4 runs (28 atoms): 646 to 833 s each on 16 vCPUs (AMD EPYC, Intel Xeon).", "r²SCAN+rVV10 relaxation under constant forces in VASP (28 atoms): 882 s on 16 vCPUs (AMD EPYC).", "r²SCAN+rVV10 levels on a fine mesh in VASP (28 atoms): 428 s on 16 vCPUs (AMD EPYC).", "PBEsol relaxation under constant forces in VASP (28 atoms): 196 s on 16 vCPUs (AMD EPYC).", "PBEsol levels on a fine mesh in VASP, 3 runs (28 atoms): 292 to 333 s each on 16 vCPUs (AMD EPYC).", "LDA relaxation in VASP, 2 runs (28 atoms): 620 to 642 s each on 16 vCPUs (AMD EPYC).", "LDA forces on displaced atoms in VASP, 2 runs (28 atoms): 396 to 567 s each on 16 vCPUs (AMD EPYC).", "LDA permittivity and Born charges by perturbation theory in VASP (28 atoms): 1,203 s on 16 vCPUs (Intel Xeon).", "LDA relaxation under constant forces in VASP (28 atoms): 181 s on 16 vCPUs (AMD EPYC).", "LDA levels on a fine mesh in VASP (28 atoms): 273 s on 16 vCPUs (AMD EPYC).", "HSE06 single point in VASP, 2 runs (28 atoms): 1,334 to 2,047 s each on 32 vCPUs (AMD EPYC).", "dielectric-dependent hybrid single point in VASP (28 atoms): 1,242 s on 32 vCPUs (Intel Xeon)."]}